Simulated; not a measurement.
{"formula": "Tl2In2SnI6", "space_group": "C2/m", "property": "Bader charges", "method": {"name": "r²SCAN+rVV10, with Bader's analysis of the density", "program": "our DFT code", "known_error": "In our tests on over 100 crystals, our DFT code's and VASP's mean charges of an element differed by 0.01 e in the median, and by about 0.3 e at most, in perchlorates, where our DFT code's match a calculation with all the electrons."}, "notes": ["A Bader charge is not an oxidation state: in a salt it's usually smaller, and in an alloy it also counts how the atoms share the space.", "Our own script averages the atoms' charges, and gives any maximum of the density on a bond between two like atoms of a non-metal or metalloid to those atoms.", "The values leave out spin–orbit coupling.", "The remaining notes are on the crystal's structure and ground state.", "Without spin–orbit coupling, the gap in r²SCAN+rVV10 of a halide of Tl or Pb is typically about 10% too narrow.", "With spin–orbit coupling a gap in r²SCAN+rVV10 is usually too narrow, so it needn't be nearer the real one than the gap without."], "structure": {"cell": {"a": 8.284, "b": 14.467, "c": 8.276, "beta": 111.15}, "sites": [["Tl", "4g", 0, 0.1729, 0], ["In", "4h", 0, 0.3283, 0.5], ["Sn", "2c", 0, 0, 0.5], ["I", "4i", 0.2347, 0, 0.264], ["I", "8j", 0.2499, 0.1495, 0.7486]], "relaxed_in": "r²SCAN+rVV10", "starting_structure": "a calculated one from the Alexandria database"}, "values": {"mean_charges_e": {"Tl": 0.58, "In": 0.63, "Sn": 0.98, "I": -0.57}, "mean_basin_volumes_Å3": {"Tl": 33.3, "In": 32.0, "Sn": 25.6, "I": 50.2}}, "ground_state": {"method": "r²SCAN+rVV10", "program": "our DFT code", "energy_above_hull_meV_per_atom": 53, "magnetic_order": "none"}, "run_times": {"this_property": ["Our DFT code, r²SCAN+rVV10 single point with Bader charges (11 atoms, 100 k-points): 26 s on 16 vCPUs (Intel Xeon)."]}}